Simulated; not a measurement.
{"formula": "LiTlO2", "space_group": "I4_1/amd", "property": "phonon spectrum", "method": {"name": "harmonic phonons by finite displacements in r²SCAN", "program": "The DFT code for the forces and phonopy 4.13 for the dynamical matrices, with our own scripts for the force constants, their interpolation and the sums", "known_error": "In our tests of r²SCAN on insulators without moments, the highest optical frequency at Γ, without any longitudinal shift, was typically 1.3% from the measured one (91 crystals) and the entropy at 298 K 1.2% (62), with nine in ten within about 6 and 4%, but one soft polar mode was 30% too low. Those tests had phonopy's usual interpolation, and not this one, which hasn't been tested against measurement. It's least sure for the softest sound waves, which it can make too stiff or too soft, and so for the displacements, above all in layers, chains or molecules."}, "notes": ["The force constants are from frozen waves at 4 distinct wavevectors, on a superlattice that is at least 9 Å across. One further wave was calculated apart, and the interpolation doesn't use it.", "The LO–TO splitting is from Born charges and ε∞ found by perturbation theory with r²SCAN.", "The optical frequencies at Γ are without the shift of the longitudinal modes.", "The sums over the modes are given whether or not the crystal survives to each temperature, and leave out anharmonicity and thermal expansion.", "An instability between the calculated wavevectors could be missed, as could a weak one to a uniform strain.", "The Debye temperature is that of a Debye spectrum with the same mean frequency, and can lie far from the usual one, which rests on the sound waves.", "Wavevectors q are in the reciprocal axes of the conventional cell.", "The vibrations are calculated without spin–orbit coupling, which can shift them with such heavy atoms.", "The remaining notes are on the crystal's structure and ground state.", "A real form can lie above another if it is made at high pressure or temperature. DFT can also misrank two forms, as r²SCAN puts rutile above anatase, and hcp Co above bcc."], "caution": "Some of these results are doubtful; see the notes after them.", "structure": {"origin_choice": 2, "cell": {"a": 4.566, "c": 9.166}, "sites": [["Li", "4a", 0, 0.75, 0.125], ["Tl", "4b", 0, 0.25, 0.375], ["O", "8e", 0, 0.25, 0.1301]], "relaxed_in": "r²SCAN", "starting_structure": "a calculated one from the Materials Project"}, "values": {"has_imaginary_modes": null, "highest_frequency_cm-1": 553, "optical_frequencies_at_gamma_cm-1": [45, 45, 63, 63, 100, 100, 104, 147, 221, 257, 257, 303, 305, 305, 330, 370, 420, 420, 453, 453, 455], "highest_longitudinal_frequency_at_gamma_cm-1": 552, "frequencies_at_zone_boundary_cm-1": {"q = (0, 0, 1)": [17, 17, 65, 65, 65, 65, 97, 97, 99, 99, 152, 152, 252, 252, 308, 308, 352, 352, 400, 400, 466, 466, 476, 476], "q = (1/2, 0, 1/2)": [41, 65, 68, 85, 93, 104, 106, 110, 132, 140, 189, 196, 234, 247, 266, 313, 317, 332, 398, 407, 417, 456, 485, 531], "q = (1/2, 1/2, 0)": [58, 58, 66, 66, 112, 112, 127, 127, 172, 172, 180, 180, 247, 247, 279, 279, 289, 289, 375, 375, 407, 407, 520, 520]}, "dispersion_cm-1": {"(ζ, 0, 0)": {"ζ = 0": [0, 0, 0, 45, 63, 63, 100, 100, 104, 147, 219, 221, 257, 263, 303, 305, 305, 330, 370, 420, 453, 453, 455, 552], "ζ = 1/4*": [36, 40, 61, 62, 73, 103, 105, 110, 120, 161, 198, 213, 258, 262, 281, 312, 319, 331, 344, 415, 448, 452, 467, 544], "ζ = 1/2*": [43, 54, 61, 69, 84, 106, 118, 140, 164, 168, 177, 190, 244, 249, 266, 285, 318, 347, 366, 405, 429, 456, 486, 529], "ζ = 3/4*": [24, 34, 45, 68, 76, 97, 101, 125, 132, 146, 162, 165, 249, 258, 278, 312, 314, 365, 371, 401, 425, 463, 496, 512], "ζ = 1": [17, 17, 65, 65, 65, 65, 97, 97, 99, 99, 152, 152, 252, 252, 308, 308, 352, 352, 400, 400, 466, 466, 476, 476]}, "(ζ, ζ, 0)": {"ζ = 0": [0, 0, 0, 45, 63, 63, 100, 100, 104, 147, 219, 221, 257, 263, 303, 305, 305, 330, 370, 420, 453, 453, 455, 552], "ζ = 1/8*": [20, 29, 50, 53, 61, 101, 102, 106, 109, 155, 210, 215, 260, 261, 292, 304, 320, 338, 349, 405, 437, 453, 472, 553], "ζ = 1/4*": [38, 42, 59, 62, 91, 106, 111, 118, 162, 168, 189, 202, 257, 273, 275, 282, 343, 344, 356, 362, 392, 445, 496, 550], "ζ = 3/8*": [48, 54, 60, 76, 107, 107, 116, 127, 172, 172, 185, 199, 236, 255, 283, 285, 306, 321, 361, 372, 379, 429, 510, 537], "ζ = 1/2": [58, 58, 66, 66, 112, 112, 127, 127, 172, 172, 180, 180, 247, 247, 279, 279, 289, 289, 375, 375, 407, 407, 520, 520]}, "(0, 0, ζ)": {"ζ = 0": [0, 0, 0, 45, 45, 63, 63, 100, 100, 104, 221, 230, 257, 257, 305, 305, 330, 370, 420, 420, 453, 453, 455, 492], "ζ = 1/4*": [21, 21, 33, 46, 46, 64, 64, 99, 99, 108, 206, 223, 256, 256, 305, 305, 328, 375, 416, 416, 453, 456, 456, 492], "ζ = 1/2*": [29, 29, 51, 51, 60, 65, 65, 98, 98, 117, 173, 202, 255, 255, 306, 306, 327, 379, 409, 409, 454, 462, 462, 492], "ζ = 3/4*": [23, 23, 60, 60, 66, 66, 80, 97, 97, 120, 143, 175, 253, 253, 307, 307, 335, 371, 403, 403, 462, 465, 465, 487], "ζ = 1": [17, 17, 65, 65, 65, 65, 97, 97, 99, 99, 152, 152, 252, 252, 308, 308, 352, 352, 400, 400, 466, 466, 476, 476]}}, "density_of_states": {"bin_width_cm-1": 40, "percent_of_modes": [3, 15, 14, 9, 7, 4, 11, 7, 6, 7, 7, 3, 4, 4]}, "mean_frequency_cm-1": 237, "mean_frequency_by_element_cm-1": {"Li": 225, "Tl": 113, "O": 305}, "debye_temperature_of_the_mean_frequency_K": 454, "widest_gap_cm-1": 0, "zero_point_energy_meV_per_atom": 44.1, "vibrational_free_energy_meV_per_atom": {"50 K": 43, "100 K": 40, "200 K": 23, "298 K": -3, "600 K": -124, "1000 K": -341}, "vibrational_entropy_J_per_K_mol_atoms": {"50 K": 4.1, "100 K": 10.5, "200 K": 21.4, "298 K": 29.6, "600 K": 45.8, "1000 K": 58.2}, "isochoric_heat_capacity_J_per_K_mol_atoms": {"50 K": 6.4, "100 K": 12.3, "200 K": 19.0, "298 K": 21.8, "600 K": 24.1, "1000 K": 24.6}, "isochoric_specific_heat_at_298_K_J_per_g_K": 0.358, "mean_on_site_force_constant_N_per_m": {"Li": 25, "Tl": 229, "O": 109}, "rms_displacement_along_one_axis_at_298_K_Å": null, "rms_displacement_along_one_axis_at_0_K_Å": null, "rms_displacement_by_axis_at_298_K_Å": null}, "ground_state": {"method": "r²SCAN", "program": "dft", "energy_above_hull_meV_per_atom": 41, "magnetic_order": "none"}, "notes_on_the_results": {"notes": ["For the interpolation, each force constant, apart from the dipoles' part, which is summed by Ewald's method, is shared among its pair's periodic images, with weights that fall as the seventh power of their distance, and the shares are then adjusted to meet Born and Huang's conditions of rotational invariance and zero stress. That leaves the modes at the superlattice's own wavevectors as they were calculated.", "Calculated apart, the lowest mode is 39 cm⁻¹ at q = (1/6, 1/6, 2/3), where the interpolation gives 12.", "No mode is imaginary at the wavevectors that were calculated. Between them the interpolation dips to 8i cm⁻¹ in a few modes, which is probably its own error.", "The mode of 17 cm⁻¹ at the zone-boundary point q = (0, 0, 1) is within the calculation's noise of zero, and so might be imaginary.", "The zone's boundary is listed only where a wave doubles the cell. The softest mode there has 41% of its kinetic energy on O, 39% on Tl and 20% on Li, and moves the atoms mostly perpendicular to c. Li moves furthest.", "The spectrum has no gap wider than 6 cm⁻¹.", "The displacements are unsettled and may be far off, and the sums at 50 to 200 K are less sure than the rest, since they rest on the longest waves, which the interpolation makes too soft.", "The dispersion's lines are in the reciprocal axes of the conventional cell, and run from Γ up to the wave that doubles the primitive cell. A point with * is interpolated, which is least sure for the lowest branches, and can make a real mode imaginary, or an imaginary one real. At ζ = 0 the longitudinal modes have their shift for that direction. On a superlattice under 10 Å across, a low mode with * can be off by half or more, as one was in our test of HfVGe. Here the interpolation may well make the lowest modes too soft.", "The remaining notes are on the crystal's structure and ground state.", "The crystal lies 41 meV per atom above another structure of this formula, one from our own calculations in space group P4/nmm.", "At its size, the gap in r²SCAN is typically 20 to 40% too narrow, by our tests, and can be under half the real one."]}, "run_times": {"this_property": ["r²SCAN single point, 2 runs (8 atoms): 11 s (600 k-points) and 15 s (648 k-points) on 4 vCPUs (AMD EPYC).", "r²SCAN single point, 26 runs: from 9 s (8 atoms, 600 k-points) to 66 s (48 atoms, 108 k-points) on 16 vCPUs (AMD EPYC), summing to 10 min.", "r²SCAN DFPT permittivity and Born charges with their ground state (8 atoms, 147 k-points, further k-points of its own for the field's response): 29 s on 4 vCPUs (AMD EPYC).", "phonopy, phonon spectrum and thermal properties from given force constants (8 atoms): 3 s on 4 vCPUs (AMD EPYC).", "phonopy, phonon spectrum and thermal properties from given force constants (8 atoms): 10 s on 1 vCPU (Intel Xeon).", "phonopy, phonon density of states from given force constants (8 atoms): 4 s on 1 vCPU (Intel Xeon).", "phonopy, phonon dispersion from given force constants (8 atoms): 1 s on 1 vCPU (Intel Xeon).", "Together these used 2.7 vCPU-hours."]}}